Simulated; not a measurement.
{"material": "amorphous La₂Si₂O₇", "defect": "interstitial H", "method": "These results are calculated by density functional theory, in the hybrid HSE06 unless a key names another functional. The film is modelled by 6 periodic cells, with no surface, which were chosen from 8 for a low energy, a wide gap and few dangling bonds. First the learned potential PET-MAD-S 1.6 quenched them from the melt at about 70 K/ps, with springs to keep hot anions from pairing. r²SCAN then aged each by keeping whichever of over 100 local disturbances lowered it, and r²SCAN+rVV10 relaxed it to zero stress. Plain r²SCAN then relaxed its atoms once more. Each site is a random hollow of a cell. The film only relaxes about the defect, and isn't melted or annealed with it, so an impurity that was there during growth may be bonded otherwise. The search can move the defect by a bond or more, and to another place at each charge. Our plane-wave PAW DFT code relaxed each charge at fixed volume and spin, first in r²SCAN (500 eV) from distorted starts and from the neighbouring charges' structures, and then in HSE06 (450 eV) from the best of those, at Γ. Spin–orbit coupling and zero-point motion are left out. Charged cells have Kumagai and Oba's correction, and vertical levels that of Gake et al., both in our own code, with the film's dielectric constants from perturbation theory in r²SCAN, at Γ in one to three of its cells.", "known_error": "In our tests, mostly on vacancies, H and main-group guests in oxides and nitrides, a site's thermodynamic level in HSE06 moved by 0.05 eV in VASP at the same structures (root mean square), by 0.2 in a cell four times as large, and by 0.2 with 60% more starts, which moved a mean of six sites by 0.1. Most hardly moved, and a few by 1 eV or more. Those starts moved HSE06's vertical levels by 0.4 eV, and formation energies in both HSE06 and r²SCAN by 0.2, apart from two sites in Si₃N₄. Where we compared them, HSE06's gaps of such cells lay from about 1.5 eV under measured ones (SiO₂ and AlN) to about 1 over (Nb₂O₅), so whether a level near an edge is in a real film's gap isn't settled.", "check_against_measurements": "In HSE06, eleven vertical levels in amorphous oxides were 0.9 eV from measured absorption, photoemission and detrapping energies (root mean square), which misses our bar of 0.6, though an absorption also has the attraction that these leave out. The error in a change was 1.2 eV, against 2.1 for predicting none. HSE06's thermodynamic levels in two silicate glasses failed against redox potentials in melts: under 80% of pairs were in order, and changes were worse than predicting none. A melt compensates each charge and these cells don't, and the errors follow the defect's charge, by about 1 eV for each unit.", "definitions": "A level is the Fermi level at which two relaxed charges are equal in energy, whatever barrier lies between them. A vertical level keeps the atoms of its first charge, and has no attraction between electron and hole. Each method's edges are its own highest filled and lowest empty levels of the same cell with nothing added. They can be tail states, and they and the film's own traps can lie on the miscoordinated atoms that a fast quench leaves. U is the level at which a charge gains an electron less that at which it loses one. It is given only at sites where every carrier is on or beside the defect, so its mean needn't be the difference of the mean levels. A carrier counts as spread if under about half of it lies in a sphere of 15 atoms' volume. So small a cell can't hold a shallow, hydrogen-like state. A state with no unpaired electron is spin-restricted. Each method has its own state of each charge, which is the lowest that it found, except that one with a spread carrier has to be 0.7 eV lower to count, and one with a carrier trapped elsewhere 0.5 eV. Charges that weren't tried can be lower, as the film itself can trap further carriers. A bond is any contact within 0.45 Å of the covalent radii's sum that no third atom bridges at over 80°. Formation energies have the Fermi level at the method's own valence edge, and exchange atoms with H₂ molecules. They leave out what the glass itself gained, where undoing the defect shows a gain. An atom's spin or share is that in its Voronoi cell.", "charges_tried": ["+1", "0", "−1"], "site": "2 of 6", "place_angstrom": [5.47, 9.46, 1.08], "the_host_cells_atoms_by_number_of_bonds_in_r2scan": {"La": {"6": 3, "7": 6, "8": 11}, "O": {"2": 3, "3": 46, "4": 21}, "Si": {"4": 20}}, "structure_before_relaxing_made_from_the_r2scan_host": {"lattice_angstrom": [[11.827, -0.189, -0.436], [-0.199, 11.083, 0.387], [-0.418, 0.364, 11.994]], "positions_angstrom": {"La1": [1.03, 6.84, 3.81], "La2": [10.43, 5.67, 6.01], "La3": [8.43, 5.66, 9.57], "La4": [3.99, 1.27, 1.88], "La5": [2.91, 9.39, 6.31], "La6": [5.82, 4.3, 0.14], "La7": [7.05, 10.59, 5.03], "La8": [8.84, 6.11, 2.24], "La9": [1.8, 6.75, 9.69], "La10": [2.69, 10.22, 9.88], "La11": [7.77, 9.98, 1.3], "La12": [11.55, 1.12, 1.29], "La13": [2.99, 3.25, 8.86], "La14": [9.23, 2.0, 6.92], "La15": [5.1, 6.84, 8.0], "La16": [2.03, 3.06, 4.61], "La17": [10.99, 10.38, 5.57], "La18": [5.8, 3.87, 4.61], "La19": [10.89, 8.59, 11.68], "La20": [8.29, 9.49, 8.28], "O21": [2.77, 7.09, 5.68], "O22": [8.95, 10.99, 6.29], "O23": [1.11, 5.15, 5.8], "O24": [4.07, 0.0, 7.26], "O25": [2.17, 2.31, 6.85], "O26": [2.13, 4.99, 2.81], "O27": [11.23, 2.18, 9.66], "O28": [1.05, 8.43, 1.99], "O29": [6.11, 4.75, 8.75], "O30": [0.45, 8.97, 9.79], "O31": [10.27, 4.05, 8.0], "O32": [6.45, 2.63, 1.75], "O33": [5.21, 0.39, 9.42], "O34": [1.73, 1.18, 9.04], "O35": [5.89, 10.26, 2.7], "O36": [4.79, 6.58, 1.01], "O37": [1.58, 9.41, 4.34], "O38": [9.56, 0.3, 8.83], "O39": [3.09, 4.09, 12.76], "O40": [-0.1, 6.92, 8.24], "O41": [9.83, 8.36, 1.66], "O42": [7.16, 8.4, 6.33], "O43": [2.78, 8.4, 11.36], "O44": [4.95, 7.71, 3.37], "O45": [5.21, 2.36, 7.78], "O46": [7.23, 3.42, 6.64], "O47": [10.95, 10.37, 3.06], "O48": [11.35, 2.41, 3.29], "O49": [6.78, 0.2, 7.2], "O50": [1.0, 4.36, 9.55], "O51": [6.89, 7.72, 9.32], "O52": [4.47, 0.16, -0.29], "O53": [9.88, 7.75, 9.54], "O54": [4.22, 6.35, 10.51], "O55": [8.41, 6.4, 4.69], "O56": [9.17, 1.73, 11.07], "O57": [7.08, 7.73, 1.85], "O58": [10.85, 7.92, 4.13], "O59": [8.65, 9.45, 3.68], "O60": [6.31, 5.38, 2.65], "O61": [6.08, 6.04, 5.99], "O62": [8.91, 3.49, 2.67], "O63": [4.16, 2.32, 3.9], "O64": [11.52, 1.29, 6.61], "O65": [6.67, 1.3, 11.32], "O66": [3.29, 8.36, 8.47], "O67": [7.57, 3.89, 11.29], "O68": [4.69, 9.82, 4.89], "O69": [1.9, 2.44, 2.27], "O70": [10.53, 5.81, 0.51], "O71": [3.0, 5.49, 7.84], "O72": [7.98, 9.22, 11.2], "O73": [10.54, 4.64, 10.42], "O74": [7.57, 2.56, 9.08], "O75": [4.69, 2.82, 10.55], "O76": [8.45, 6.34, 7.27], "O77": [5.42, 8.64, 11.3], "O78": [10.81, 5.09, 3.42], "O79": [3.41, 9.66, 2.52], "O80": [0.43, 6.75, 11.61], "O81": [10.78, 11.03, 11.55], "O82": [7.37, 1.86, 4.06], "O83": [1.22, 10.73, 7.26], "O84": [10.42, 8.93, 7.3], "O85": [7.2, 6.57, 11.58], "O86": [9.87, 3.5, 5.2], "O87": [1.48, 11.13, 2.13], "O88": [0.69, 4.02, 0.8], "O89": [3.65, 4.54, 5.53], "O90": [8.69, 1.0, 1.83], "Si91": [10.1, 8.98, 3.14], "Si92": [1.76, 9.68, 2.75], "Si93": [4.15, 7.63, 11.54], "Si94": [7.51, 6.82, 5.98], "Si95": [6.5, 3.36, 8.05], "Si96": [2.63, 5.58, 6.24], "Si97": [6.91, 8.04, 10.94], "Si98": [-0.56, 5.61, 12.13], "Si99": [1.21, 1.16, 7.49], "Si100": [10.27, 0.93, 10.11], "Si101": [11.28, 3.74, 9.22], "Si102": [10.29, 3.56, 3.65], "Si103": [7.83, 2.18, 2.52], "Si104": [4.75, 9.32, 3.36], "Si105": [7.74, 2.42, 10.74], "Si106": [2.14, 3.92, 1.61], "Si107": [5.8, 6.87, 2.28], "Si108": [11.1, 8.06, 8.48], "Si109": [5.38, 0.68, 7.8], "Si110": [5.1, 1.28, 10.8], "H111": [5.47, 9.46, 1.08]}}, "gap_in_hse06_ev": 5.89, "gap_in_r2scan_ev": 4.62, "levels": [{"charges": "+1/0", "above_valence_edge_in_hse06_ev": 5.33, "below_conduction_edge_in_hse06_ev": 0.57, "above_valence_edge_in_r2scan_ev": 4.38, "notes_on_hse06": ["Here the spin changes on the atoms beside the H, and hardly on the H itself."]}, {"charges": "0/−1", "above_valence_edge_in_hse06_ev": 2.46, "below_conduction_edge_in_hse06_ev": 3.43, "above_valence_edge_in_r2scan_ev": 1.6, "notes_on_hse06": ["Here the spin changes on the atoms beside the H, and hardly on the H itself."]}, {"charges": "+1/−1", "above_valence_edge_in_hse06_ev": 3.89, "below_conduction_edge_in_hse06_ev": 2.0, "above_valence_edge_in_r2scan_ev": 2.99}], "vertical_levels": [{"from_charge": "0", "to_charge": "+1", "above_valence_edge_in_hse06_ev": 2.21, "below_conduction_edge_in_hse06_ev": 3.68}, {"from_charge": "0", "to_charge": "−1", "above_valence_edge_in_hse06_ev": 5.87, "below_conduction_edge_in_hse06_ev": 0.02}], "u_by_charge_in_hse06_ev": {"0": -2.87}, "states_in_hse06": [{"charge": "+1", "unpaired_electrons": 0, "carriers": "on or beside the defect", "lowest_of_the_charges_tried_at_fermi_levels": "below 3.89 eV", "formation_energy_in_hse06_ev": -3.23, "formation_energy_in_r2scan_ev": -2.3, "correction_included_in_hse06_ev": 0.16, "bonds_of_the_added_H": "O at 0.99 Å", "unpaired_electrons_tried_in_either_method": [0], "starts": {"HSE06": 1, "r²SCAN": 18}, "largest_force_ev_per_angstrom": 0.025, "relaxed_positions_of_atoms_that_moved_over_0.15_angstrom": {"La1": [0.88, 6.67, 3.4], "La8": [8.97, 6.12, 2.38], "La12": [11.69, 0.98, 1.4], "La14": [9.21, 2.06, 7.08], "La17": [10.78, 10.63, 5.54], "La19": [10.77, 8.7, 11.57], "O21": [3.44, 7.17, 6.09], "O22": [8.8, 11.12, 6.4], "O23": [1.32, 5.56, 5.61], "O25": [2.03, 2.53, 6.83], "O26": [2.31, 4.94, 2.76], "O28": [1.26, 8.47, 1.59], "O31": [10.21, 4.17, 8.13], "O37": [1.76, 8.85, 4.12], "O39": [3.26, 3.93, 12.8], "O40": [-0.08, 7.05, 8.13], "O41": [9.8, 8.63, 1.53], "O43": [2.78, 8.4, 11.62], "O44": [5.13, 7.68, 3.46], "O47": [11.17, 10.24, 3.16], "O48": [11.31, 2.2, 3.42], "O49": [6.63, 0.11, 7.2], "O58": [10.73, 7.62, 3.72], "O59": [8.8, 9.54, 3.81], "O60": [6.46, 5.36, 2.69], "O66": [3.2, 8.46, 8.6], "O68": [4.58, 9.89, 4.82], "O70": [10.9, 5.92, 0.82], "O73": [10.51, 4.75, 10.56], "O78": [10.89, 4.9, 3.49], "O79": [3.58, 9.48, 2.34], "O80": [0.4, 6.91, 11.47], "O83": [1.16, 10.97, 6.86], "O84": [10.42, 9.07, 7.24], "O87": [1.67, 11.06, 2.42], "O88": [0.96, 4.17, 0.65], "Si92": [1.95, 9.5, 2.64], "Si96": [2.82, 5.69, 6.22], "Si98": [-0.43, 5.73, 12.15], "Si99": [1.16, 1.25, 7.36], "Si101": [11.23, 3.84, 9.34], "Si102": [10.28, 3.4, 3.73], "Si106": [2.29, 3.87, 1.56], "Si107": [5.94, 6.84, 2.34], "H111": [2.59, 8.07, 0.4]}}, {"charge": "0", "unpaired_electrons": 1, "carriers": "on or beside the defect", "formation_energy_in_hse06_ev": 2.1, "formation_energy_in_r2scan_ev": 2.07, "bonds_of_the_added_H": "O at 0.97 Å", "atoms_with_most_spin": [{"atom": "Si110", "spin": 0.47, "from_the_added_atom_angstrom": 2.4, "bonds": "O at 1.64, O at 1.68, O at 1.72, O at 1.82 Å"}, {"atom": "O52", "spin": 0.12, "from_the_added_atom_angstrom": 1.0, "bonds": "H at 0.97, Si at 1.82, La at 2.57, La at 2.83 Å"}, {"atom": "O65", "spin": 0.1, "from_the_added_atom_angstrom": 3.8, "bonds": "Si at 1.62, Si at 1.72, La at 2.73 Å"}], "other_minima": [{"uncorrected_energy_over_this_in_hse06_ev": -0.34, "unpaired_electrons": 1, "carriers": "some trapped elsewhere in the film"}, {"uncorrected_energy_over_this_in_hse06_ev": -0.2, "unpaired_electrons": 1, "carriers": "some trapped elsewhere in the film"}], "unpaired_electrons_tried_in_either_method": [1], "starts": {"HSE06": 3, "r²SCAN": 27}, "largest_force_ev_per_angstrom": 0.02, "relaxed_positions_of_atoms_that_moved_over_0.15_angstrom": {"La4": [4.01, 1.44, 1.88], "La10": [2.54, 10.17, 9.72], "O33": [5.05, 0.23, 9.58], "O37": [1.73, 9.3, 4.25], "O45": [5.22, 2.24, 8.01], "O46": [7.1, 3.31, 6.59], "O49": [6.75, 0.09, 7.4], "O52": [3.86, -0.05, -0.52], "O65": [6.76, 1.22, 11.11], "O74": [7.69, 2.64, 9.02], "O75": [4.51, 2.59, 10.85], "O79": [3.5, 9.7, 2.36], "Si109": [5.36, 0.57, 7.99], "Si110": [5.05, 1.05, 11.05], "H111": [3.73, 10.28, 0.48]}}, {"charge": "−1", "unpaired_electrons": 0, "lowest_of_the_charges_tried_at_fermi_levels": "above 3.89 eV", "formation_energy_in_hse06_ev": 4.56, "formation_energy_in_r2scan_ev": 3.68, "correction_included_in_hse06_ev": 0.1, "bonds_of_the_added_H": "Si at 1.52, La at 2.49, La at 2.83 Å", "unpaired_electrons_tried_in_either_method": [0], "starts": {"HSE06": 1, "r²SCAN": 19}, "largest_force_ev_per_angstrom": 0.01, "relaxed_positions_of_atoms_that_moved_over_0.15_angstrom": {"La4": [3.91, 1.38, 1.8], "La13": [2.83, 2.9, 9.22], "La17": [10.81, 10.41, 5.53], "O22": [8.83, 11.02, 6.39], "O24": [3.95, -0.02, 7.44], "O25": [2.1, 2.43, 6.91], "O33": [5.25, 0.19, 9.61], "O34": [1.45, 0.97, 8.84], "O37": [1.76, 9.22, 4.22], "O45": [5.16, 2.24, 8.04], "O46": [7.05, 3.27, 6.61], "O49": [6.65, 0.06, 7.28], "O52": [3.71, 0.7, -1.14], "O59": [8.76, 9.54, 3.78], "O64": [11.42, 1.32, 6.43], "O75": [4.9, 2.85, 10.74], "O79": [3.51, 9.73, 2.39], "O83": [1.19, 10.92, 6.78], "Si99": [1.12, 1.19, 7.28], "Si109": [5.32, 0.56, 8.01], "Si110": [5.0, 1.21, 10.93], "H111": [5.22, 11.2, 0.66]}}]}